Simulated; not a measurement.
{"formula": "HoMoO4Br", "space_group": "P-1", "property": "dielectric response", "method": {"name": "r²SCAN perturbation theory, at 0 K", "program": "our DFT code", "known_error": "In our tests against measurements, in r²SCAN, electronic permittivities under 5, in transition metals' compounds, were typically 10% off (4 crystals), and static ones under 20 were 4% off (85, mostly measured at room temperature); in oxides with 4f in the core, three electronic ones were within 7% and four static ones under 30 were 1 to 22% off."}, "notes": ["The indices and the reflectance, at normal incidence, hold well below the gap and above the vibrations, and the polarisability is by Clausius and Mossotti's relation. A single permittivity is a mean over directions, and the single index and the reflectance follow from the mean electronic permittivity. The principal indices are listed lowest first, and the birefringence is their spread.", "Tensors have x along a and y in the plane of a and b, and a Born tensor is that of the atom at its site's listed position, with a row for each direction of the field. An element's sites are numbered in the structure's order.", "The listed frequencies are harmonic, at Γ and transverse, with each degenerate set given once. Stability away from Γ wasn't calculated.", "The remaining notes are on the crystal's structure and ground state.", "Ho is calculated as trivalent, with its 4f electrons held in the core, so their moment and levels are left out. Its PAW file is pslibrary's, regenerated with an added f projector that was set by agreement with VASP.", "The gap in r²SCAN is usually too narrow, but the 4f levels that are left out, above all Pr's and Tb's, can really lie inside a wide gap, and make the real one narrower still."], "caution": "The crystal's structure or ground state is in some doubt; see the notes after the results.", "structure": {"cell": {"a": 6.91, "b": 7.196, "c": 10.786, "alpha": 102.96, "beta": 107.88, "gamma": 94.94}, "sites": [["Ho", "2i", 0.1207, 0.337, 0.2339], ["Ho", "2i", 0.1641, 0.1033, 0.7317], ["Mo", "2i", 0.2258, 0.8166, 0.1335], ["Mo", "2i", 0.2714, 0.5864, 0.6264], ["O", "2i", 0.0913, 0.0103, 0.183], ["O", "2i", 0.1439, 0.6321, 0.1988], ["O", "2i", 0.1562, 0.7801, 0.7024], ["O", "2i", 0.1566, 0.7356, 0.9581], ["O", "2i", 0.1669, 0.5045, 0.449], ["O", "2i", 0.2276, 0.3966, 0.6972], ["O", "2i", 0.4632, 0.3458, 0.3318], ["O", "2i", 0.5068, 0.112, 0.7956], ["Br", "2i", 0.2371, -0.0046, 0.4784], ["Br", "2i", 0.3141, 0.2817, 0.0178]], "relaxed_in": "r²SCAN", "starting_structure": "a calculated one from the Materials Project"}, "values": {"static_permittivity": 10.1, "electronic_permittivity": 3.78, "ionic_permittivity": 6.3, "refractive_index": 1.94, "principal_refractive_indices": [1.892, 1.949, 1.989], "birefringence": 0.097, "reflectance_below_the_gap": 0.103, "electronic_polarisability_Å3_per_formula_unit": 14.1, "static_permittivity_tensor": [[9.97, -0.59, -0.16], [-0.59, 9.39, -0.09], [-0.16, -0.09, 10.9]], "electronic_permittivity_tensor": [[3.81, 0.02, 0.04], [0.02, 3.59, 0.04], [0.04, 0.04, 3.94]], "born_charges_e": [{"site": "Ho1", "mean": 4.87, "tensor": [[4.54, 0.05, -0.06], [0.11, 4.64, 0.19], [0.02, 0.02, 5.43]]}, {"site": "Ho2", "mean": 4.42, "tensor": [[4.62, 0.04, 0.02], [0.26, 4.29, 0.19], [0.15, 0.04, 4.35]]}, {"site": "Mo1", "mean": 4.51, "tensor": [[4.75, 0.07, 0.49], [-0.03, 4.29, 0], [0.01, 0.22, 4.51]]}, {"site": "Mo2", "mean": 4.64, "tensor": [[4.63, 0.05, 0.07], [0, 4.65, -0.06], [0.64, 0.08, 4.62]]}, {"site": "O1", "mean": -2.25, "tensor": [[-2.39, 0.71, 0.65], [0.92, -2.94, -0.57], [0.67, -0.45, -1.41]]}, {"site": "O2", "mean": -1.93, "tensor": [[-1.16, -0.47, 0.34], [-0.65, -3.45, 0.79], [0.34, 0.63, -1.19]]}, {"site": "O3", "mean": -2.34, "tensor": [[-2.5, 0.83, 0.8], [1.07, -3.04, -0.71], [0.8, -0.63, -1.5]]}, {"site": "O4", "mean": -1.85, "tensor": [[-1.0, -0.01, -0.52], [0, -0.79, -0.13], [-0.43, -0.1, -3.75]]}, {"site": "O5", "mean": -1.96, "tensor": [[-1.08, 0.02, 0.12], [-0.06, -0.84, -0.28], [-0.12, -0.44, -3.96]]}, {"site": "O6", "mean": -1.92, "tensor": [[-0.93, -0.57, 0.19], [-0.78, -3.68, 1.01], [0.17, 0.91, -1.15]]}, {"site": "O7", "mean": -1.87, "tensor": [[-3.57, -0.36, -1.0], [-0.49, -0.81, -0.11], [-1.18, -0.1, -1.24]]}, {"site": "O8", "mean": -1.99, "tensor": [[-3.88, -0.33, -1.23], [-0.33, -0.79, -0.19], [-1.26, -0.17, -1.3]]}, {"site": "Br1", "mean": -1.17, "tensor": [[-1.08, -0.02, -0.09], [0.02, -0.81, -0.04], [-0.03, 0.06, -1.61]]}, {"site": "Br2", "mean": -1.16, "tensor": [[-0.95, -0.01, 0.23], [-0.02, -0.73, -0.09], [0.21, -0.07, -1.8]]}], "infrared_active_frequencies_cm-1": [33, 59, 72, 82, 88, 103, 106, 112, 125, 132, 136, 142, 159, 172, 176, 181, 196, 214, 230, 234, 247, 278, 293, 298, 319, 324, 335, 341, 355, 399, 417, 731, 785, 841, 855, 876, 941, 956, 956], "permittivity_that_each_adds": [0.46, 0.36, 0.04, 0.06, 0.04, 0.1, 0.25, 0.02, 0.59, 0.14, 1.09, 0.39, 0.0, 0.32, 0.52, 0.04, 0.25, 0.04, 0.16, 0.04, 0.04, 0.03, 0.02, 0.02, 0.01, 0.07, 0.02, 0.02, 0.05, 0.0, 0.17, 0.36, 0.03, 0.25, 0.02, 0.24, 0.01, 0.02, 0.01], "other_optical_frequencies_cm-1": [43, 47, 54, 60, 67, 80, 95, 104, 113, 114, 119, 128, 129, 144, 146, 150, 164, 172, 187, 195, 223, 225, 233, 241, 281, 292, 318, 322, 334, 338, 351, 375, 394, 425, 736, 780, 827, 848, 859, 895, 956, 965], "highest_polar_longitudinal_frequency_cm-1": 981}, "ground_state": {"method": "r²SCAN", "program": "our DFT code", "energy_above_hull_meV_per_atom": 0, "magnetic_order_without_4f_moments": "none"}, "notes_on_the_results": {"notes": ["Of the 6.30 that the ions add to the mean permittivity, 1.09 comes from the vibration at 136 cm⁻¹ (kinetic energy 42% Ho, 29% Br and 19% O), 0.59 from that at 125 cm⁻¹ (32% O, 28% Ho, 25% Br and 15% Mo) and 0.52 from that at 176 cm⁻¹ (37% Ho, 32% Mo and 25% O). The lowest vibration that adds 0.1 or more is at 33 cm⁻¹ (68% Br, 15% Ho and 13% O), and adds 0.46. The polar vibrations' mean frequency, weighted by what each adds and taken over inverse squares, is 92 cm⁻¹.", "The lowest optical vibration's kinetic energy is 68% Br, 15% Ho and 13% O, and the highest one's 99% O.", "The structure's symmetry forbids piezoelectricity.", "The remaining notes are on the crystal's structure and ground state.", "Learned potentials relaxed some other structures of this formula and put them higher, and DFT didn't calculate them, so one may still be lower."]}, "run_times": {"this_property": ["Our DFT code, r²SCAN DFPT Γ-point phonons, permittivity and Born charges with their ground state (28 atoms, 40 k-points, 96-point k-mesh for the field's response in a reduced basis): 73 min on 16 vCPUs (Intel Xeon)."]}}